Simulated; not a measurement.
{"what": "The least recoil energy that knocks F off a surface, as in sputtering and in the ion step of plasma atomic layer etching", "surface": "Mo(110), with half a layer of O in threefold hollows (2×1), then modified (added F: 8 in the cell, or 7.2 per nm²)", "kick": "It's given to the F atom, along the outward normal.", "series": "Other records change the material, its ending, the modifier, its coverage, the kicked atoms or the angle.", "method": "Born–Oppenheimer molecular dynamics in plane-wave PAW DFT, with r²SCAN in VASP, a cutoff of 400 eV and no dipole correction. It has a shifted 2×2 mesh, Gaussian smearing of 0.2 eV, whose free energy it follows, and the PAW files F, Mo and O.", "search": "The kicked atoms are given one common velocity, and the rest start still, at 0 K. Velocity Verlet moves them on VASP's forces, with no thermostat and a time step that keeps each move under about 0.1 Å. As bonds stretch, the electrons are solved again from spin-polarised starts, and a lower state is taken. A trial near the threshold then goes back to about where that state became the lower. The energy that it still gains is added to the outward motion of the kicked atoms and their ligands. A trial ends once the leading atom has turned back, or has come clear, with whatever it carries, by 2.5 Å more than the covalent radii's sum and at least 4 Å, or by 0.8 Å less once it's over the whole slab and pulled by under 0.2 eV/Å. One that does neither in 1.6 ps or 700 steps, or that nears the slab's next image, counts as not leaving. One that is clear counts as leaving if it has energy to spare. That is its kinetic energy along the normal, less the binding that remains and the numerical drift of the total energy, of which a hot molecule, or one with atoms that weren't kicked, is charged only its rise's share. The binding comes from the slab and the fragment calculated apart, each neutral and as it stands. Kicks are tried until one that takes it off and one that doesn't lie within 6%. That assumes that a stronger kick never does less, which can fail where the atom runs into others or can take them with it. Where that seemed likely, a weaker kick was tried too.", "limits": "This is one site and one direction, and counts only the first flight. What leaves is taken to be neutral, and the electrons stay in their lowest state that was found. Their total spin is free to change, which a real flight may be too quick for, and would then cost more. There are no vibrations, which would spread the threshold, and no spin–orbit coupling, which would lower it for a heavy open-shell atom. It isn't the ion energy at which sputtering begins, since an ion passes on only part of its energy, and that has to be turned outwards.", "check_against_measurements": "Three thresholds in r²SCAN were checked against electron-beam damage. A threshold's largest part is the energy to free an atom, which was checked by 24 elements' cohesive energies, without zero-point or spin–orbit terms. In r²SCAN those are a mean of 0.36 eV (6%) off, and the differences between elements 0.51 eV (25%), of which 94% have the right sign. The three thresholds meet the marks that were set beforehand, but those differences miss theirs, of 20%, so a comparison between elemental solids is rough. Its bonds to other elements weren't checked.", "slab": "Mo₆₄F₈O₈, over 112 Å². The slab was cut from the bulk crystal, with 4 atomic layers. The lowest 2 are held at the bulk's places. Of the surface before its modification: The pattern of O is borrowed from W(110). The modified layer is the lowest, in r²SCAN+rVV10 in our DFT code, of those that learned potentials proposed after 17,338 trial structures. A plasma leaves a layer that is less ordered, and often thicker. Its lattice is r²SCAN+rVV10's, from our DFT code. Its free atoms were relaxed in r²SCAN in VASP, to a largest force of 0.03 eV/Å.", "threshold_in_r²SCAN": {"eV": 5.11, "between_eV": [5.011, 5.287], "found": "where the spare energy vanishes, by interpolation", "the_F_leaves_just_above_it_as": "F", "ratio_to_the_frozen_removal_energy": 1.05}, "the_kicked_atoms": {"about": "In r²SCAN, before the kick. Bonds are judged by distance, up to 1.25 times the covalent radii's sum, but none is counted between a compound's cations, and only one for an H on a non-metal. Bader's charges scatter by about 0.1 e between like atoms.", "kicked_mass_Da": 19.0, "depth_of_the_F_under_the_highest_atom_Å": 0.02, "bonds_to_the_rest_Å": {"F–Mo": [2.1, 2.25, 2.26]}, "Bader_charges_e": {"the_kicked_F": -0.64, "mean_of_the_atoms_that_hold_it": {"Mo": 0.71}}}, "frozen_removal_energy": {"about": "The energy to take the kicked atoms far away with every atom frozen, theirs and the slab's, as single points on the r²SCAN structure. The slab and the free atoms are each neutral, and each the lowest that a few starting spins led to. The other methods start from r²SCAN's electronic states, and only rVV10 has long-range dispersion. Nothing relaxes, so it's more than a desorption energy.", "eV": {"r²SCAN": 4.87, "r²SCAN+rVV10": 4.99, "PBEsol": 5.16, "RPBE": 4.32}, "the_methods": "agree that it costs energy", "spread_eV": 0.84, "spread_%_of_r²SCAN's": 17.2, "moments_in_r²SCAN_μB": {"free F": 1, "the slab that is left": 0.0}}, "trials_in_r²SCAN": [{"kick_eV": 5.011, "outcome": "F comes clear, but would fall back", "after_fs": 79, "steps_calculated": 37, "highest_rise_Å": 2.9, "kinetic_energy_along_the_normal_eV": 0.46, "binding_that_remains_eV": 0.57, "spare_eV": -0.11, "gained_by_changes_of_spin_state_eV": 0.01, "drift_of_the_total_energy_%_of_the_kick": 0.0}, {"kick_eV": 5.287, "outcome": "F leaves", "after_fs": 63, "steps_calculated": 33, "highest_rise_Å": 2.74, "kinetic_energy_along_the_normal_eV": 0.82, "binding_that_remains_eV": 0.59, "spare_eV": 0.2, "gained_by_changes_of_spin_state_eV": 0.02, "drift_of_the_total_energy_%_of_the_kick": 0.6}, {"kick_eV": 7.117, "outcome": "F leaves", "after_fs": 47, "steps_calculated": 35, "highest_rise_Å": 2.95, "kinetic_energy_along_the_normal_eV": 2.64, "binding_that_remains_eV": 0.56, "spare_eV": 2.08, "gained_by_changes_of_spin_state_eV": 0.03, "drift_of_the_total_energy_%_of_the_kick": -0.1}], "the_slowest_flight_that_left": {"about": "In r²SCAN, after the kick of 5.287 eV. The rise, the kinetic energy and the pull are along the normal, for the centre of mass of the kicked atoms with any ligands that hung on them, less any that have broken away. Their moment is that within the PAW spheres, which hold only part of it.", "columns": ["fs", "rise_Å", "kinetic_energy_eV", "the_cell's_potential_energy_eV", "pull_back_eV_per_Å", "moment_μB"], "rows": [[7.6, 0.54, 4.26, 1.02, 2.97, 0.0], [16.56, 1.07, 2.75, 2.46, 2.55, 0.0], [25.85, 1.5, 1.77, 3.37, 1.82, 0.0], [39.94, 2.03, 1.12, 3.95, 0.74, 0.43], [56.84, 2.56, 0.87, 4.2, 0.29, 0.51]], "hardest_pull_eV_per_Å": 2.97, "at_a_rise_of_Å": 0.54, "as_F_comes_clear": {"angle_from_the_normal_deg": 7, "kinetic_energy_of_its_sideways_motion_eV": 0.01, "kinetic_energy_of_the_slab_eV": 0.21, "largest_move_of_an_atom_of_the_slab_Å": 0.21}}, "least_energy_of_a_particle_that_could_give_the_kick": {"about": "By the kinematics of one elastic head-on collision, from the r²SCAN threshold. They hold only for one direct hit from behind the atom, as by an electron that has crossed a thin foil, and aren't thresholds for a plasma's ions.", "an_ion_eV": {"He": 8.89, "Ne": 5.12, "Ar": 5.85, "Kr": 8.48, "Xe": 11.6}, "an_electron_keV": 42.5}, "tests_of_the_method": {"The frozen removal energy in r²SCAN on a Γ-centred 3×3 mesh": {"eV": 4.85, "difference_eV": -0.01, "difference_%": -0.3}}, "structure": {"about": "In Å, with atoms counted from 0.", "cell": [[10.891, 0.0, 0.0], [-3.63, 10.268, 0.0], [0.0, 0.0, 22.1]], "symbols": ["Mo", "Mo", "Mo", "Mo", "Mo", "Mo", "Mo", "Mo", "Mo", "Mo", "Mo", "Mo", "Mo", "Mo", "Mo", "Mo", "Mo", "Mo", "Mo", "Mo", "Mo", "Mo", "Mo", "Mo", "Mo", "Mo", "Mo", "Mo", "Mo", "Mo", "Mo", "Mo", "Mo", "Mo", "Mo", "Mo", "Mo", "Mo", "Mo", "Mo", "Mo", "Mo", "Mo", "Mo", "Mo", "Mo", "Mo", "Mo", "O", "O", "O", "O", "F", "F", "F", "F", "Mo", "Mo", "Mo", "Mo", "Mo", "Mo", "Mo", "Mo", "Mo", "Mo", "Mo", "Mo", "Mo", "Mo", "Mo", "Mo", "O", "O", "O", "O", "F", "F", "F", "F"], "positions": [[0.908, 1.284, 2.0], [0.0, 3.851, 2.0], [-0.908, 6.418, 2.0], [-1.815, 8.985, 2.0], [3.63, 1.284, 2.0], [2.723, 3.851, 2.0], [1.815, 6.418, 2.0], [0.908, 8.985, 2.0], [6.353, 1.284, 2.0], [5.446, 3.851, 2.0], [4.538, 6.418, 2.0], [3.63, 8.985, 2.0], [9.076, 1.284, 2.0], [8.168, 3.851, 2.0], [7.261, 6.418, 2.0], [6.353, 8.985, 2.0], [1.815, 2.567, 4.223], [0.908, 5.134, 4.223], [0.0, 7.701, 4.223], [2.723, 0.0, 4.223], [4.538, 2.567, 4.223], [3.63, 5.134, 4.223], [2.723, 7.701, 4.223], [5.446, 0.0, 4.223], [7.261, 2.567, 4.223], [6.353, 5.134, 4.223], [5.446, 7.701, 4.223], [8.168, 0.0, 4.223], [-0.908, 2.567, 4.223], [-1.815, 5.134, 4.223], [-2.723, 7.701, 4.223], [0.0, 0.0, 4.223], [2.698, 3.868, 6.447], [1.81, 6.42, 6.469], [5.43, 3.86, 6.497], [4.517, 6.43, 6.436], [8.154, 3.873, 6.464], [7.241, 6.431, 6.455], [-0.011, 3.868, 6.472], [-0.93, 6.431, 6.445], [2.576, 7.758, 8.625], [4.419, 10.411, 8.647], [3.567, 5.178, 8.723], [5.387, 7.742, 8.721], [8.959, 5.184, 8.689], [8.069, 7.797, 8.684], [0.76, 5.194, 8.688], [-0.086, 7.769, 8.67], [3.127, 11.26, 9.901], [6.75, 8.715, 9.893], [1.325, 8.676, 9.87], [-1.401, 8.689, 9.868], [2.26, 6.081, 10.106], [7.731, 6.106, 10.122], [10.434, 6.108, 10.138], [4.073, 8.704, 10.05], [0.883, 9.002, 6.447], [-0.005, 11.554, 6.469], [3.615, 8.995, 6.497], [2.701, 11.564, 6.436], [6.339, 9.007, 6.464], [5.426, 11.565, 6.455], [-1.826, 9.002, 6.472], [-2.746, 11.565, 6.445], [0.761, 12.892, 8.625], [2.604, 15.545, 8.647], [1.752, 10.313, 8.723], [3.572, 12.876, 8.721], [7.144, 10.318, 8.689], [6.254, 12.931, 8.684], [-1.056, 10.328, 8.688], [-1.902, 12.903, 8.67], [1.312, 16.395, 9.901], [4.935, 13.849, 9.893], [-0.49, 13.811, 9.87], [-3.217, 13.823, 9.868], [0.445, 11.216, 10.106], [5.915, 11.24, 10.122], [8.619, 11.242, 10.138], [2.257, 13.838, 10.05]], "held_atoms": [0, 1, 2, 3, 4, 5, 6, 7, 8, 9, 10, 11, 12, 13, 14, 15, 16, 17, 18, 19, 20, 21, 22, 23, 24, 25, 26, 27, 28, 29, 30, 31], "kicked_atoms": [53], "direction_of_the_kick": [0, 0, 1], "moves_of_over_0.2_Å_by_the_end_of_the_trial_at_5.287_eV": {"Mo 44": [-0.14, 0.09, 0.13], "F 53": [0.16, -0.08, 2.74]}}, "run_times": ["r²SCAN relaxation in VASP (80 atoms): 1,873 s on 32 vCPUs (Intel Xeon).", "single point in VASP (r²SCAN), 7 runs (79 to 80 atoms): 360 to 1,544 s each on 32 vCPUs (AMD EPYC).", "single points of a free atom or molecule in VASP, in several spin states (r²SCAN) (1 atoms): 45 s on 16 vCPUs (AMD EPYC).", "a leg of a r²SCAN trajectory in VASP, 9 runs (80 atoms): 3,870 to 10,642 s each on 32 vCPUs (AMD EPYC, Intel Xeon).", "single points in VASP (r²SCAN, r²SCAN+rVV10, PBEsol, RPBE), 2 runs (79 to 80 atoms): 453 to 713 s each on 32 vCPUs (AMD EPYC, Intel Xeon).", "single points of a free atom or molecule in VASP, in several spin states (r²SCAN, r²SCAN+rVV10, PBEsol, RPBE) (1 atoms): 59 s on 16 vCPUs (AMD EPYC).", "r²SCAN single point in VASP, with Bader's charges by critic2 (80 atoms): 398 s on 32 vCPUs (AMD EPYC)."]}